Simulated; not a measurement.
{"formula": "TiMoN2", "space_group": "P4/mmm", "property": "electron–phonon coupling and superconductivity", "method": {"name": "An attempt at harmonic phonons and their coupling to the electrons by linear response in r²SCAN, without spin–orbit coupling", "program": "dft", "known_error": "In our tests, several metals that have been made had an imaginary phonon in PBEsol, and of the 48 that didn't, three had one in r²SCAN."}, "notes": ["The run wasn't on the structure given, but on the one to which it relaxes again in r²SCAN without moments."], "caution": "The crystal's structure or ground state is in some doubt; see the notes after the results.", "structure": {"cell": {"a": 3.03, "c": 4.3}, "sites": [["Ti", "1a", 0, 0, 0], ["Mo", "1d", 0.5, 0.5, 0.5], ["N", "1b", 0, 0, 0.5], ["N", "1c", 0.5, 0.5, 0]], "relaxed_in": "r²SCAN", "starting_structure": "an ordered model of a disordered alloy, made by putting other elements into a structure from the Materials Project or the Crystallography Open Database and relaxing it with the learned potential PET-OMat"}, "values": {"electron_phonon_coupling_lambda": null, "superconducting_temperature_K": null}, "ground_state": {"method": "r²SCAN", "program": "dft", "energy_above_hull_meV_per_atom": 195, "magnetic_order": "antiferromagnetic"}, "notes_on_the_results": {"notes": ["No value is given. The ground state has moments, which a run in PBEsol didn't keep, and this calculation is of the crystal without them.", "In r²SCAN it has an imaginary harmonic phonon, of 30.1i meV at Γ. The crystal may distort, or be held by its atoms' own motion, or the functional may be wrong. In that phonon, N has 50% of the atoms' mean square displacement, Ti 38% and Mo 12%. That displacement is 100% along c. Of the mean square motion between N and its nearest neighbours (Ti and Mo), nearly all is across the bonds. The run stops at the first phonon past about 2.5i meV, so any that it hadn't reached may be more strongly imaginary.", "The remaining notes are on the crystal's structure and ground state.", "Only some starts reach its moments, and DFT often gives such a metal moments that the real one lacks, so this one's may not be real."]}, "run_times": {"this_property": ["r²SCAN single point (4 atoms, 216 k-points): 4 s on 4 vCPUs (AMD EPYC).", "r²SCAN relaxation (4 atoms, 864 k-points, 5 steps): 5 s on 4 vCPUs (AMD EPYC).", "r²SCAN relaxation (4 atoms, 5,324 k-points, 4 steps): 8 s on 16 vCPUs (AMD EPYC).", "r²SCAN DFPT electron–phonon coupling with its ground state, Boltzmann resistivity and Eliashberg equations, stopped early after an imaginary phonon (4 atoms, 864 k-points, 32-point q-mesh): 70 s on 16 vCPUs (AMD EPYC).", "Together these used 21 vCPU-minutes."]}}